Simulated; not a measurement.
{"material": "Y₂In on GaN(000-1)", "family": "contacts to nitride semiconductors", "design": {"semiconductor": "GaN", "face": "(000-1)", "contact": "Y2In"}, "name": "Y₂In on GaN(000-1)", "semiconductor": "GaN", "semiconductor_face": "(000-1)", "contact": "Y2In", "contact_structure": "relaxed from COD 1539401", "contact_space_group": "P6_3/mmc", "spin": "none, so any magnetic order is left out", "terminating_element": null, "segregated_element": null, "method": "Periodic cells of alternating semiconductor and contact, each with two interfaces and its own orientation of the contact, which takes the strain. The learned potential PET-MAD chose each cell's endings and arrangement. Our DFT code then relaxed all but the semiconductor's middle in r²SCAN (PAW, 480 eV). A barrier joins r²SCAN's Fermi level to the bulk's HSE06 band edges through the electrostatic potential in that middle, with spin–orbit coupling in the valence edge. It is the named face's, and the interface energy is the mean of that face's and the opposite one's. The interface energy is against the bulk semiconductor and the strained contact, whose strain energy is the learned potential's, at the chemical potentials given, which are in the middle of any range that is left free, and against the pure element for any added atoms. That with no reservoir has each cell at the potentials that favour it least, of those that the two crystals allow. A relaxation has settled once its forces are under 0.12 eV/Å and the next step promises under 0.03 eV, or once they are under 0.35 eV/Å and two steps have gained under 0.03 eV.", "check_against_measurements": {"summary": "This method failed its comparison with measurements on such contacts. Against published electron barriers of 13 contacts on GaN and AlN, it was 1.16 eV off (root mean square), though studies of n-type and p-type layers differ by more than that among themselves. Within one study, the difference between two contacts was 1.00 eV off, which is worse than the 0.42 eV of predicting none. AlGaN₂, BN, most compounds and interface energies are unchecked. That comparison came before the search was made to favour stoichiometric faces, and a rerun of most of its cases was still worse than predicting none. The calculated gaps of GaN and AlN are 3.15 and 5.61 eV, against a measured 3.43 (Liu et al., MRS Proceedings) and 6.02 (Physical Review B 82, 075208, 2010). So these values are this method's, and aren't known to be a real contact's.", "properties": {}}, "notes": ["on this polar face the barrier is rough, as the potential's slope in the semiconductor's middle is followed in a straight line to the face", "every interface is clean and at 0 K; the search lets the outer 3 to 4 Å of each crystal mix, which for a reactive metal can take up most or all of the contact, as that may be only 11 Å thick", "the search is short and can miss the lowest arrangement, and the barriers have no image lowering or band bending", "the k-mesh is shifted to leave out the zone's centre, so states at a band's very edge aren't sampled; a negative barrier means that the Fermi level lies in the band, and its size is rough", "VASP supplied the band edges' small steps from the k-mesh to the true extrema, and the spin–orbit shift", "in choosing the cells, any more or less N than a stoichiometric face has was priced at whichever end of the semiconductor's range of chemical potentials favours it least", "the search could add or remove outer atoms, so the element that meets the contact needn't be the one that usually ends this face"], "caution": "Some of these results are doubtful; see the notes after them.", "electron_barrier_eV": -0.04, "hole_barrier_eV": 3.19, "hse06_band_gap_eV": 3.15, "interface_energy_J_per_m2": -0.46, "interface_energy_with_no_reservoir_J_per_m2": 0.39, "values_are": "means over the cells", "cells_without_a_result": 0, "barrier_standard_error_eV": 0.19, "barrier_standard_error_is": "from the 0.27 eV by which such a contact's cells usually scatter", "chemical_potentials_against_the_elements_eV": {"Ga": -0.65, "N": -0.65, "Y": -0.38, "In": -0.76}, "cells": [{"contact_face": "(0001)", "contact_strains_percent": [2.4, 2.4], "area_angstrom2": 26.4, "formula": "Ga24In4N27Y12", "electron_barrier_eV": -0.2, "hole_barrier_eV": 3.35, "interface_energy_J_per_m2": -0.65, "rough_electron_barrier_at_the_opposite_face_eV": 1.58, "depth_of_the_deepest_atom_whose_bonding_differs_from_the_bulks_angstrom": 5.2, "k_mesh": [6, 6, 1], "largest_force_eV_per_angstrom": 0.07, "relaxation_settled": true, "thickest_mixed_layer_angstrom": 2.0, "contact_atoms": 16, "contact_atoms_over_3.6_angstrom_from_the_semiconductors": 6, "structure_from_the_learned_potential": {"lattice_angstrom": [[4.783, 2.761, 0.0], [-4.783, 2.761, 0.0], [-1.477, 1.105, 39.987]], "species": ["In", "Y", "Y", "N", "N", "Y", "N", "Y", "Ga", "N", "N", "Ga", "Ga", "Ga", "Ga", "Ga", "N", "N", "N", "Ga", "Ga", "Ga", "N", "N", "N", "Ga", "Ga", "Ga", "N", "N", "N", "Ga", "Ga", "Ga", "N", "N", "N", "Ga", "Ga", "Ga", "N", "N", "N", "Ga", "Ga", "Ga", "N", "N", "N", "Ga", "Ga", "Ga", "N", "N", "N", "Y", "Y", "N", "Y", "In", "Y", "In", "Y", "Y", "In", "Y", "Y"], "cartesian_positions_angstrom": [[-3.294, 4.023, -15.358], [-0.129, 4.016, -14.943], [2.865, 3.405, -13.031], [-0.215, 4.701, -12.902], [3.843, 4.298, -11.22], [1.048, 6.15, -11.522], [1.631, 2.656, -11.38], [-0.341, 3.548, -10.966], [2.636, 3.458, -9.969], [1.579, 4.998, -9.347], [-1.365, 4.732, -9.051], [0.146, 5.212, -8.045], [-2.045, 3.235, -8.1], [-1.598, 2.779, -5.681], [0.032, 0.005, -5.615], [1.598, 2.758, -5.235], [-3.179, 3.672, -4.885], [3.209, 3.698, -4.953], [-0.013, 3.681, -4.917], [-3.188, 3.682, -2.917], [3.188, 3.682, -2.917], [0.0, 3.682, -2.917], [-1.594, 2.761, -2.277], [0.0, 0.0, -2.277], [1.594, 2.761, -2.277], [-1.594, 2.761, -0.32], [0.0, 0.0, -0.32], [1.594, 2.761, -0.32], [-3.188, 3.682, 0.32], [3.188, 3.682, 0.32], [0.0, 3.682, 0.32], [-3.188, 3.682, 2.277], [3.188, 3.682, 2.277], [0.0, 3.682, 2.277], [-1.594, 2.761, 2.917], [0.0, 0.0, 2.917], [1.594, 2.761, 2.917], [-1.592, 2.764, 4.857], [0.001, 0.004, 4.856], [1.594, 2.764, 4.856], [-3.187, 3.684, 5.518], [3.187, 3.682, 5.516], [0.001, 3.686, 5.518], [3.184, 3.678, 7.44], [-3.186, 3.686, 7.443], [0.002, 3.692, 7.444], [-1.586, 2.757, 8.103], [-0.001, 0.016, 8.12], [1.586, 2.761, 8.121], [-1.551, 2.707, 10.003], [0.026, 0.073, 10.03], [1.533, 2.757, 10.033], [-0.002, 3.74, 10.786], [-3.133, 3.652, 10.796], [3.137, 3.665, 10.818], [-1.554, 4.55, 12.305], [-3.076, 1.874, 12.641], [-2.067, 3.148, 14.11], [-0.034, 2.325, 14.733], [3.3, 2.446, 15.228], [-3.096, 2.38, 16.15], [-0.045, 2.329, 18.07], [3.139, 2.323, 18.253], [-3.219, 2.317, 19.782], [3.167, 2.312, 21.492], [-0.024, 2.308, 21.395], [-3.224, 2.354, 23.203]]}, "structure_relaxed_in_r2scan": {"lattice_angstrom": [[4.783, 2.761, 0.0], [-4.783, 2.761, 0.0], [-1.419, 1.087, 40.006]], "species": ["In", "Y", "Y", "N", "N", "Y", "N", "Y", "Ga", "N", "N", "Ga", "Ga", "Ga", "Ga", "Ga", "N", "N", "N", "Ga", "Ga", "Ga", "N", "N", "N", "Ga", "Ga", "Ga", "N", "N", "N", "Ga", "Ga", "Ga", "N", "N", "N", "Ga", "Ga", "Ga", "N", "N", "N", "Ga", "Ga", "Ga", "N", "N", "N", "Ga", "Ga", "Ga", "N", "N", "N", "Y", "Y", "N", "Y", "In", "Y", "In", "Y", "Y", "In", "Y", "Y"], "cartesian_positions_angstrom": [[-3.306, 4.076, -15.241], [-0.148, 4.056, -14.777], [2.899, 3.539, -12.922], [-0.184, 4.837, -12.796], [3.88, 4.514, -11.198], [1.105, 6.328, -11.436], [1.691, 2.827, -11.234], [-0.278, 3.735, -10.835], [2.726, 3.693, -9.878], [1.681, 5.255, -9.303], [-1.241, 4.97, -9.003], [0.281, 5.285, -7.948], [-2.102, 3.626, -7.967], [-1.594, 2.803, -5.614], [0.042, 0.002, -5.537], [1.592, 2.741, -5.5], [-3.18, 3.678, -4.821], [3.199, 3.7, -4.922], [0.003, 3.676, -4.858], [-3.188, 3.682, -2.917], [3.188, 3.682, -2.917], [0.0, 3.682, -2.917], [-1.594, 2.761, -2.277], [0.0, 0.0, -2.277], [1.594, 2.761, -2.277], [-1.594, 2.761, -0.32], [0.0, 0.0, -0.32], [1.594, 2.761, -0.32], [-3.188, 3.682, 0.32], [3.188, 3.682, 0.32], [0.0, 3.682, 0.32], [-3.188, 3.682, 2.277], [3.188, 3.682, 2.277], [0.0, 3.682, 2.277], [-1.594, 2.761, 2.917], [0.0, 0.0, 2.917], [1.594, 2.761, 2.917], [-1.593, 2.761, 4.863], [-0.001, -0.0, 4.863], [1.592, 2.76, 4.861], [-3.187, 3.68, 5.51], [3.184, 3.679, 5.508], [0.0, 3.683, 5.516], [3.18, 3.674, 7.45], [-3.187, 3.681, 7.453], [0.002, 3.687, 7.462], [-1.589, 2.751, 8.094], [-0.003, 0.015, 8.099], [1.586, 2.753, 8.112], [-1.559, 2.708, 10.026], [0.012, 0.054, 10.043], [1.538, 2.742, 10.062], [-0.006, 3.745, 10.732], [-3.139, 3.638, 10.78], [3.137, 3.646, 10.795], [-1.557, 4.49, 12.406], [-3.062, 1.837, 12.678], [-2.119, 3.164, 14.207], [-0.048, 2.364, 14.737], [3.299, 2.48, 15.286], [-3.106, 2.417, 16.239], [0.04, 2.36, 18.131], [3.239, 2.362, 18.324], [-3.128, 2.367, 19.862], [3.237, 2.342, 21.627], [0.046, 2.339, 21.48], [-3.144, 2.41, 23.311]]}}, {"contact_face": "(10-11)", "contact_strains_percent": [2.4, -3.1], "area_angstrom2": 44.0, "formula": "Ga40In6N43Y16", "electron_barrier_eV": 0.13, "hole_barrier_eV": 3.03, "interface_energy_J_per_m2": -0.27, "rough_electron_barrier_at_the_opposite_face_eV": 2.01, "depth_of_the_deepest_atom_whose_bonding_differs_from_the_bulks_angstrom": 5.2, "k_mesh": [6, 4, 1], "largest_force_eV_per_angstrom": 0.055, "relaxation_settled": true, "thickest_mixed_layer_angstrom": 3.1, "contact_atoms": 22, "contact_atoms_over_3.6_angstrom_from_the_semiconductors": 10, "structure_from_the_learned_potential": {"lattice_angstrom": [[4.783, 2.761, 0.0], [-6.377, 5.523, 0.0], [0.737, 2.483, 36.395]], "species": ["In", "In", "Y", "Ga", "Y", "N", "Y", "N", "Y", "N", "Y", "Ga", "N", "N", "Ga", "N", "Ga", "N", "N", "Ga", "Ga", "Ga", "Ga", "Ga", "Ga", "Ga", "N", "N", "N", "N", "N", "Ga", "Ga", "Ga", "Ga", "Ga", "N", "N", "N", "N", "N", "Ga", "Ga", "Ga", "Ga", "Ga", "N", "N", "N", "N", "N", "Ga", "Ga", "Ga", "Ga", "Ga", "N", "N", "N", "N", "N", "Ga", "Ga", "Ga", "Ga", "Ga", "N", "N", "N", "N", "N", "Ga", "Ga", "Ga", "Ga", "Ga", "N", "N", "N", "N", "N", "Ga", "Ga", "Ga", "Ga", "Y", "N", "N", "N", "N", "N", "Y", "Y", "Y", "In", "In", "Y", "Y", "Y", "In", "Y", "In", "Y", "Y", "Y"], "cartesian_positions_angstrom": [[-1.874, 6.105, -14.871], [0.498, 2.315, -14.487], [-3.347, 2.902, -13.822], [-4.119, 5.973, -13.133], [-1.228, 0.387, -12.708], [-2.916, 1.786, -12.04], [0.443, 2.825, -11.279], [-6.577, 5.892, -10.818], [-2.868, 2.817, -10.069], [-1.073, 4.195, -10.314], [-2.224, 6.104, -10.635], [-5.497, 6.063, -9.244], [1.258, 2.739, -9.157], [-3.834, 4.982, -9.473], [-0.358, 3.746, -8.477], [-1.886, 2.829, -7.654], [2.53, 3.238, -7.744], [-1.87, 8.214, -7.649], [-0.084, 5.518, -7.476], [-3.454, 4.194, -7.71], [-1.855, 6.304, -7.45], [-3.234, 5.499, -5.443], [-1.609, 2.755, -5.606], [0.02, 5.444, -5.471], [-0.006, 0.082, -5.549], [1.625, 2.784, -5.581], [-4.79, 6.457, -4.884], [-3.194, 3.649, -4.872], [-1.587, 6.466, -4.93], [3.223, 3.725, -4.853], [-0.017, 3.636, -4.892], [-4.783, 6.443, -2.917], [-3.188, 3.682, -2.917], [-1.594, 6.443, -2.917], [3.188, 3.682, -2.917], [0.0, 3.682, -2.917], [-3.188, 5.522, -2.277], [-1.594, 2.761, -2.277], [0.0, 5.522, -2.277], [0.0, 0.0, -2.277], [1.594, 2.761, -2.277], [-3.188, 5.522, -0.32], [-1.594, 2.761, -0.32], [0.0, 5.522, -0.32], [0.0, 0.0, -0.32], [1.594, 2.761, -0.32], [-4.783, 6.443, 0.32], [-3.188, 3.682, 0.32], [-1.594, 6.443, 0.32], [3.188, 3.682, 0.32], [0.0, 3.682, 0.32], [-4.783, 6.443, 2.277], [-3.188, 3.682, 2.277], [-1.594, 6.443, 2.277], [3.188, 3.682, 2.277], [0.0, 3.682, 2.277], [-3.188, 5.522, 2.917], [-1.594, 2.761, 2.917], [0.0, 5.522, 2.917], [0.0, 0.0, 2.917], [1.594, 2.761, 2.917], [-3.188, 5.523, 4.86], [-1.594, 2.763, 4.866], [0.004, 5.524, 4.857], [-0.002, 0.004, 4.859], [1.595, 2.769, 4.856], [-4.783, 6.451, 5.507], [-3.192, 3.684, 5.517], [-1.591, 6.444, 5.507], [3.186, 3.679, 5.52], [0.003, 3.686, 5.516], [1.599, 0.936, 7.433], [-1.582, 6.449, 7.434], [-0.02, 3.672, 7.451], [-3.175, 3.666, 7.456], [3.178, 3.707, 7.46], [-3.181, 5.533, 8.077], [0.008, 0.012, 8.088], [-0.009, 5.514, 8.13], [1.582, 2.763, 8.14], [-1.593, 2.766, 8.117], [-3.172, 5.552, 9.978], [-6.337, 5.535, 9.993], [-0.02, 5.522, 10.057], [1.589, 2.749, 10.069], [-1.582, 2.779, 10.41], [-3.43, 3.856, 10.835], [-1.614, 6.482, 10.777], [-4.761, 6.409, 10.805], [3.219, 3.403, 10.868], [0.28, 3.844, 11.028], [-3.239, 7.322, 12.354], [-4.818, 4.501, 12.395], [0.83, 4.056, 13.237], [-2.14, 4.944, 14.202], [0.087, 1.026, 14.482], [-3.625, 7.458, 15.841], [0.08, 6.554, 15.962], [-1.182, 3.177, 16.459], [1.521, 4.037, 17.857], [0.288, 0.631, 18.09], [-2.57, 5.644, 18.223], [0.186, 6.397, 19.65], [-1.105, 3.062, 20.018], [2.468, 2.306, 20.291]]}, "structure_relaxed_in_r2scan": {"lattice_angstrom": [[4.783, 2.761, 0.0], [-6.377, 5.523, 0.0], [0.678, 2.464, 36.416]], "species": ["In", "In", "Y", "Ga", "Y", "N", "Y", "N", "Y", "N", "Y", "Ga", "N", "N", "Ga", "N", "Ga", "N", "N", "Ga", "Ga", "Ga", "Ga", "Ga", "Ga", "Ga", "N", "N", "N", "N", "N", "Ga", "Ga", "Ga", "Ga", "Ga", "N", "N", "N", "N", "N", "Ga", "Ga", "Ga", "Ga", "Ga", "N", "N", "N", "N", "N", "Ga", "Ga", "Ga", "Ga", "Ga", "N", "N", "N", "N", "N", "Ga", "Ga", "Ga", "Ga", "Ga", "N", "N", "N", "N", "N", "Ga", "Ga", "Ga", "Ga", "Ga", "N", "N", "N", "N", "N", "Ga", "Ga", "Ga", "Ga", "Y", "N", "N", "N", "N", "N", "Y", "Y", "Y", "In", "In", "Y", "Y", "Y", "In", "Y", "In", "Y", "Y", "Y"], "cartesian_positions_angstrom": [[-2.019, 6.066, -15.037], [0.369, 2.299, -14.537], [-3.474, 2.803, -13.91], [-4.208, 5.966, -13.243], [-1.245, 0.327, -12.729], [-2.993, 1.66, -12.209], [0.475, 2.688, -11.139], [-6.675, 5.974, -10.806], [-2.884, 2.586, -10.137], [-1.136, 4.038, -10.337], [-2.394, 5.791, -10.662], [-5.703, 5.494, -9.279], [1.379, 3.267, -9.205], [-4.0, 4.643, -9.578], [-0.365, 3.832, -8.454], [-1.836, 2.822, -7.59], [2.581, 3.418, -7.721], [-1.89, 8.254, -7.541], [-0.135, 5.543, -7.392], [-3.457, 4.093, -7.732], [-1.912, 6.289, -7.821], [-3.204, 5.511, -5.507], [-1.605, 2.759, -5.567], [-0.025, 5.471, -5.464], [0.001, 0.047, -5.556], [1.625, 2.782, -5.588], [-4.778, 6.449, -4.888], [-3.2, 3.658, -4.853], [-1.607, 6.464, -4.871], [3.226, 3.716, -4.831], [-0.012, 3.646, -4.866], [-4.783, 6.443, -2.917], [-3.188, 3.682, -2.917], [-1.594, 6.443, -2.917], [3.188, 3.682, -2.917], [0.0, 3.682, -2.917], [-3.188, 5.522, -2.277], [-1.594, 2.761, -2.277], [0.0, 5.522, -2.277], [0.0, 0.0, -2.277], [1.594, 2.761, -2.277], [-3.188, 5.522, -0.32], [-1.594, 2.761, -0.32], [0.0, 5.522, -0.32], [0.0, 0.0, -0.32], [1.594, 2.761, -0.32], [-4.783, 6.443, 0.32], [-3.188, 3.682, 0.32], [-1.594, 6.443, 0.32], [3.188, 3.682, 0.32], [0.0, 3.682, 0.32], [-4.783, 6.443, 2.277], [-3.188, 3.682, 2.277], [-1.594, 6.443, 2.277], [3.188, 3.682, 2.277], [0.0, 3.682, 2.277], [-3.188, 5.522, 2.917], [-1.594, 2.761, 2.917], [0.0, 5.522, 2.917], [0.0, 0.0, 2.917], [1.594, 2.761, 2.917], [-3.187, 5.515, 4.861], [-1.596, 2.759, 4.864], [0.007, 5.518, 4.861], [-0.006, 0.006, 4.86], [1.595, 2.769, 4.86], [-4.781, 6.448, 5.492], [-3.188, 3.677, 5.527], [-1.589, 6.443, 5.492], [3.185, 3.684, 5.53], [-0.003, 3.678, 5.516], [1.6, 0.936, 7.42], [-1.579, 6.445, 7.421], [-0.034, 3.658, 7.462], [-3.163, 3.656, 7.483], [3.182, 3.716, 7.488], [-3.181, 5.538, 8.047], [0.018, 0.002, 8.06], [-0.01, 5.503, 8.105], [1.58, 2.761, 8.12], [-1.59, 2.764, 8.195], [-3.187, 5.562, 9.954], [-6.319, 5.51, 9.974], [-0.02, 5.491, 10.034], [1.579, 2.764, 10.052], [-1.591, 2.776, 10.582], [-3.452, 3.871, 10.75], [-1.611, 6.452, 10.745], [-4.777, 6.419, 10.775], [3.243, 3.378, 10.792], [0.326, 3.862, 11.072], [-3.279, 7.319, 12.314], [-4.802, 4.396, 12.402], [0.707, 3.914, 13.391], [-2.209, 4.853, 14.14], [-0.064, 0.875, 14.509], [-3.763, 7.243, 15.812], [-0.094, 6.422, 15.95], [-1.358, 3.094, 16.43], [1.364, 3.925, 17.734], [0.137, 0.53, 18.081], [-2.758, 5.528, 18.243], [0.018, 6.27, 19.582], [-1.307, 2.972, 19.975], [2.266, 2.262, 20.231]]}}], "notes_on_the_results": {"notes": ["in cells 1 and 2 one or more of the contact's atoms have at least four N neighbours, as in their nitride, which the mixed layer's thickness can miss; the barrier is that of this reacted interface", "in cell 1 the two interfaces together hold much more N than the semiconductor's formula gives, as the search could add and remove atoms; a real contact with less N to draw on could have another barrier", "at electron barriers under 0.29 eV the Fermi level is inside r²SCAN's own conduction band, whose electrons may hold the barrier up", "in all of its cells the two crystals have mixed, so the interface isn't abrupt: the barrier there is that of the mixed layer found, and not of the contact's own crystal and face, and the interface energy includes the heat of that reaction, as far as this thin cell and short search let it go", "the search could add or remove atoms at the chemical potentials given, as if from a reservoir, and the interface energy includes what that gained; had the two crystals been their only source, with pure elements left over, the same cells would give 0.39 J/m², or less if those elements reacted in turn"]}, "run_times": ["structure search with the learned potential PET-MAD, 3 runs (67 to 105 atoms): 325 to 606 s each on 16 vCPUs (AMD EPYC).", "r²SCAN relaxation in our DFT code, 2 runs (67 to 105 atoms): 211 to 302 s each on 16 vCPUs (AMD EPYC).", "r²SCAN single point in our DFT code (67 atoms): 218 s on 16 vCPUs (Intel Xeon).", "r²SCAN single point in our DFT code (105 atoms): 155 s on 16 vCPUs (AMD EPYC)."]}